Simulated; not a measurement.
{"formula": "C11H12O5", "space_group": "P-1", "property": "Bader charges", "method": {"name": "r²SCAN+rVV10, with Bader's analysis of the density", "program": "our DFT code", "known_error": "In our tests on over 100 crystals, our DFT code's and VASP's mean charges of an element differed by 0.01 e in the median, and by about 0.3 e at most, in perchlorates, where our DFT code's match a calculation with all the electrons."}, "notes": ["Sites are numbered by element in the order of the structure's list, and are given only where an element's atoms differ by 0.05 e or more.", "A Bader charge is not an oxidation state: in a salt it's usually smaller, and in an alloy it also counts how the atoms share the space.", "Our own script averages the atoms' charges, and gives any maximum of the density on a bond between two like atoms of a non-metal or metalloid to those atoms.", "The remaining notes are on the crystal's structure and ground state.", "In a crystal of molecules, the gap in r²SCAN+rVV10 was typically 35 to 45% narrower than by G₀W₀ in our tests."], "values": {"mean_charges_e": {"C": 0.46, "H": 0.07, "O": -1.18}, "charges_of_unlike_sites_e": {"C1": 1.05, "C2": -0.05, "C3": 1.67, "C4": 0.01, "C5": 0.01, "C6": 0.42, "C7": 0.03, "C8": -0.04, "C9": 0.0, "C10": 0.38, "C11": 1.63, "H1": 0.07, "H2": 0.09, "H3": 0.07, "H4": 0.06, "H5": 0.05, "H6": 0.11, "H7": 0.06, "H8": 0.05, "H9": 0.07, "H10": 0.04, "H11": 0.08, "H12": 0.05, "O1": -1.15, "O2": -1.24, "O3": -1.2, "O4": -1.24, "O5": -1.06}, "mean_basin_volumes_Å3": {"C": 7.1, "H": 6.3, "O": 15.9}}, "structure": {"cell": {"a": 6.064, "b": 7.391, "c": 10.748, "alpha": 90.51, "beta": 98.35, "gamma": 92.58}, "sites": [["C", "2i", 0.0131, 0.1063, 0.3617], ["C", "2i", 0.0544, 0.7134, 0.5903], ["C", "2i", 0.0624, 0.1748, 0.7659], ["C", "2i", 0.1418, 0.9873, 0.7498], ["C", "2i", 0.1613, 0.8726, 0.8716], ["C", "2i", 0.204, 0.6541, 0.1575], ["C", "2i", 0.3076, 0.6842, 0.6015], ["C", "2i", 0.3124, 0.7233, 0.8406], ["C", "2i", 0.3784, 0.9829, 0.7146], ["C", "2i", 0.4081, 0.7798, 0.7212], ["C", "2i", 0.4441, 0.287, 0.1049], ["H", "2i", 0.0011, 0.8208, 0.8937], ["H", "2i", 0.0293, 0.3048, 0.506], ["H", "2i", 0.0196, 0.389, 0.3527], ["H", "2i", 0.0833, 0.5586, 0.1039], ["H", "2i", 0.2384, 0.9594, 0.9502], ["H", "2i", 0.2348, 0.5865, 0.8342], ["H", "2i", 0.2564, 0.6015, 0.2509], ["H", "2i", 0.3352, 0.5393, 0.6057], ["H", "2i", 0.3476, 0.6786, 0.109], ["H", "2i", 0.3757, 0.7424, 0.5213], ["H", "2i", 0.3934, 0.0392, 0.6228], ["H", "2i", 0.4965, 0.0554, 0.7862], ["O", "2i", 0.1066, 0.8264, 0.1676], ["O", "2i", 0.1375, 0.3096, 0.7207], ["O", "2i", 0.181, 0.0364, 0.4098], ["O", "2i", 0.3335, 0.306, 0.0043], ["O", "2i", 0.3654, 0.2675, 0.2172]], "relaxed_in": "r²SCAN+rVV10", "starting_structure": "a measured one from the Crystallography Open Database"}, "ground_state": {"method": "r²SCAN+rVV10", "program": "our DFT code", "energy_above_hull_meV_per_atom": 231, "magnetic_order": "none"}, "run_times": {"this_property": ["Our DFT code, r²SCAN+rVV10 single point with Bader charges (56 atoms, 90 k-points): 35 s on 16 vCPUs (Intel Xeon)."]}}